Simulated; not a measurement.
{"formula": "Mn3Cr3Nb2O16", "space_group": "P1", "property": "band gap", "method": {"name": "HSE06, without phonons or spin–orbit coupling", "program": "dft", "known_error": "In our tests on 44 magnetic insulators of 3d metals, HSE06 missed the measured gap, mostly an edge of absorption, by 0.7 eV on average, and was usually too wide."}, "notes": ["The least direct gap is taken within one spin.", "HSE06 can hold up moments and open a false gap in a compound that is really a metal, as many with one d electron or a mixed valence are.", "Coordinates of k are in the reciprocal axes of the conventional cell.", "The remaining notes are on the crystal's structure and ground state.", "r²SCAN+U can choose the wrong magnetic order, or give one to a crystal that really has none."], "values": {"band_gap_eV": 1.87, "gap_type": "indirect", "valence_top_at": "zone-boundary point k = (0.5, 0, 0)", "conduction_bottom_at": "zone-boundary point k = (0, 0, 0.5)", "least_direct_gap_eV": 1.98, "least_direct_gap_at": "zone-boundary point k = (0.5, 0, 0)", "sizes_of_the_largest_moments_within_atomic_spheres_μB": {"Mn": 2.72, "Cr": 2.42, "O": 0.1}}, "structure": {"cell": {"a": 5.791, "b": 5.774, "c": 9.173, "alpha": 89.83, "beta": 90.99, "gamma": 119.5}, "sites": [["Mn", "1a", 0, 0, 0], ["Mn", "1a", 0.0011, 0.4933, 0.9998], ["Mn", "1a", 0.1837, 0.8312, 0.4951], ["Cr", "1a", 0.4953, 0.4942, 0.9982], ["Cr", "1a", 0.676, 0.3255, 0.4956], ["Cr", "1a", 0.6833, 0.8435, 0.5092], ["Nb", "1a", 0.182, 0.3342, 0.2823], ["Nb", "1a", 0.4927, 0.9958, 0.7838], ["O", "1a", 0.0112, 0.4986, 0.3837], ["O", "1a", 0.1524, 0.3219, 0.8935], ["O", "1a", 0.1624, 0.8272, 0.8857], ["O", "1a", 0.303, 0.6197, 0.119], ["O", "1a", 0.304, 0.1741, 0.1194], ["O", "1a", 0.3566, 0.1348, 0.6156], ["O", "1a", 0.3592, 0.7032, 0.6197], ["O", "1a", 0.5039, 0.9817, 0.3926], ["O", "1a", 0.5085, 0.5012, 0.382], ["O", "1a", 0.6691, 0.3292, 0.8821], ["O", "1a", 0.6679, 0.8335, 0.8842], ["O", "1a", 0.7968, 0.1345, 0.6252], ["O", "1a", 0.8492, 0.6714, 0.5889], ["O", "1a", 0.8427, 0.6673, 0.0962], ["O", "1a", 0.8725, 0.183, 0.1153], ["O", "1a", 1.0132, 0.0032, 0.3867]], "relaxed_in": "r²SCAN+U (U = 1.7 eV on Mn and 1 eV on Cr)", "starting_structure": "a calculated one from the Materials Project"}, "ground_state": {"method": "r²SCAN+U", "program": "dft", "energy_above_hull_meV_per_atom": 82, "band_gap_eV": 0.46, "magnetic_order": "ferromagnetic"}, "notes_on_the_results": {"notes": ["Both edges belong to the majority spin."]}, "run_times": {"this_property": ["HSE06 single point with band energies (24 atoms, 32 k-points, bands at 5 k-points, spin-polarised): 2.2 min on 16 vCPUs (AMD EPYC)."]}}